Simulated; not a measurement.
{"formula": "Pd", "space_group": "Fm-3m", "property": "barrier to an atom's migration", "of": {"atom": "Pd", "mechanism": "interstitial", "path": "the easiest"}, "method": {"name": "r²SCAN in a supercell, on paths from nudged elastic bands in the learned potential PET-OMat", "program": "The DFT code, with UPET 0.3.1 and ASE 3.30 for the paths"}, "notes": ["The barrier is the least energy, above the lowest form of one isolated interstitial, at which the hops that were found join into an endless path. The energy to make the interstitial, its binding to other defects, and zero-point motion are left out.", "The supercell has 64 atoms and repeats every 11.1 Å, with the crystal's lattice held. The interstitial is neutral, since the crystal is a metal.", "Within one search, any second potential only recalculates the energies, with no atom moved, and its figures aren't given here.", "Fixed settings of the search for hops, unless a run says otherwise: BFGS relaxes the defect's forms to 0.015 eV/Å or for 150 steps, whichever comes first. A band starts with 5 to 9 images between its ends, and has springs of 1 eV/Å² and the improved tangent. FIRE moves it to 0.3 eV/Å or for 25 steps, and then, with its top image climbing and looser limits for the others, to 0.04 eV/Å or for 80 steps. A band that passes a resting place is split there. A top image that hasn't settled is then moved on its own, by BFGS. A hop is given up if its ends relax to other places, if over 0.12 eV/Å is left on its top image, or if an atom jumps over 2.2 Å between images. In a larger cell BFGS relaxes each form and saddle to 0.01 eV/Å or for 110 steps, with a saddle kept from moving along its band. Any band still running 120 minutes into the search is stopped, and so is any relaxation at 180 minutes.", "Fixed settings of DFT's correction of a hop: it takes up to 10 quasi-Newton steps, which start from the potential's force constants and move no atom over 0.2 Å. They end once the next is predicted to change the energy by under 0.02 eV, or 0.06 after the last that is allowed, and that change is added. A saddle whose first forces reach 0.15 eV/Å (rms) is also tested by a step off it."], "caution": "Some of these results are doubtful; see the notes after them.", "values": {"barrier_eV": 0.29, "path_crosses_the_crystal": "in all three directions", "hops_calculated_in_DFT": [{"between": "two like interstitial sites", "atoms_move_by_Å": [1.96, 1.95], "saddle_above_the_lowest_form_eV": 0.29}], "neighbours_of_the_atom_that_moves_farthest": {"at_the_limiting_saddle": "5 Pd at 2.29 to 2.41 Å", "nearest_other_atom_there": "Pd at 2.70 Å", "nearest_Pd_when_it_is_on_its_lattice_site": "12 at 2.77 Å"}, "by_the_learned_potential_alone": {"barrier_without_size_correction_eV": null, "energies_along_the_limiting_hop_without_size_correction_eV": [0.0, 0.11, 0.27, 0.32, 0.26, 0.09, 0.0], "limiting_hop_bows_by_Å": 0.0}}, "structure": {"cell": {"a": 3.912}, "sites": [["Pd", "4a", 0, 0, 0]], "relaxed_in": "r²SCAN", "starting_structure": "a measured one from the Crystallography Open Database"}, "ground_state": {"method": "r²SCAN", "program": "dft", "energy_above_hull_meV_per_atom": 0, "magnetic_order": "ferromagnetic"}, "notes_on_the_results": {"notes": ["The potential's own values, the hops' lengths and the neighbours at the saddle come from structures that the learned potential PET-OMat relaxed and DFT didn't. The potential was trained on PBE.", "As the potential relaxes it in this supercell, without DFT, the interstitial is at (0.00, 0.00, 0.50), with 6 Pd at 2.38 Å.", "For the interstitial and the saddle, DFT's energy is that of a structure which the potential relaxed and DFT didn't, since DFT's forces on it were already small.", "The barrier isn't corrected for the strain between the defect and its periodic copies, which is often worth 0.1 eV. The potential's correction, from a cell of 256 atoms (15.7 Å), wasn't applied, since its energies, on structures that it relaxed and DFT didn't, shift there against each other by up to 0.25 eV, which is more than strain would explain, so the cell's size may matter more than usual.", "The supercell's net moment is 25.4 μB with the interstitial at rest, and 23.8 at the saddle, where the moving Pd has 0.2. Each was started from one pattern of spins, and other states of the spins or orbitals, which weren't searched, could shift the barrier.", "On the potential's interstitial and saddle, r²SCAN found forces of 0.04 eV/Å (rms), so small that the energy to be gained by relaxing was only estimated.", "The potential's own barrier has no value, since the top of a hop that may decide the barrier changes from 0.32 to 0.08 eV between supercells of 64 and 256 atoms. Taken as they stand, its energies give 0.32 eV in this supercell. PET-OMat takes no spins as input, and learned mostly from parallel ones.", "The search follows a limited number of forms and hops, and can miss a lower path. Of 4 candidate hops, 1 was followed to a saddle.", "The remaining notes are on the crystal's structure and ground state.", "Learned potentials relaxed some other structures of this formula and put them higher, and DFT didn't calculate them, so one may still be lower.", "DFT often gives a metal weak moments that the real one lacks, so this one's may not be real."]}, "run_times": {"this_property": ["The learned potential PET-OMat, relaxations and nudged elastic bands for an interstitial's hops (65 atoms, at least 1 path, minima and saddles relaxed again with 257 atoms): 54 s on 16 vCPUs (AMD EPYC).", "The learned potential PET-OMat, finite-difference Hessian to precondition DFT's steps, 2 runs (65 atoms): 47 to 50 s each on 4 vCPUs (AMD EPYC).", "r²SCAN single point, 2 runs (65 atoms, 4×4×4 k-mesh, spin-polarised): 5.2 to 5.8 min each on 16 vCPUs (AMD EPYC).", "Together these used 3.3 vCPU-hours."]}}